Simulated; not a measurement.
{"formula": "CsAgP2O6", "space_group": "P2_1/c", "property": "band gap", "method": {"name": "HSE06, without phonons or spin–orbit coupling, but for the values that name the coupling", "program": "dft", "known_error": "In our tests on crystals other than halides to which it gave 4 to 6 eV, HSE06 missed 14 measured band gaps by 0.4 eV on average, nearly always too narrow, and 28 edges of absorption by as much, either way."}, "notes": ["Coordinates of k are in the reciprocal axes of the conventional cell."], "structure": {"cell": {"a": 6.475, "b": 13.712, "c": 7.501, "beta": 98.35}, "sites": [["Cs", "4e", 0.2377, 0.1591, 0.2446], ["Ag", "4e", 0.3122, 0.0277, 0.6864], ["P", "4e", 0.1823, 0.6385, 0.8682], ["P", "4e", 0.3268, 0.6668, 0.5163], ["O", "4e", 0.0305, 0.1504, 0.5828], ["O", "4e", 0.1625, 0.6684, 0.6581], ["O", "4e", 0.23, 0.6124, 0.3539], ["O", "4e", 0.2952, 0.5436, 0.8977], ["O", "4e", 0.3409, 0.7188, 0.9677], ["O", "4e", 0.459, 0.1423, 0.894]], "relaxed_in": "r²SCAN", "starting_structure": "a calculated one from the Materials Cloud three-dimensional crystals database, as copied in the data set Massive Atomic Diversity"}, "values": {"band_gap_eV": 4.77, "gap_type": "direct", "valence_top_at": "Γ", "conduction_bottom_at": "Γ", "least_direct_gap_eV": 4.77, "band_gap_with_spin_orbit_eV": 4.72}, "ground_state": {"method": "r²SCAN", "program": "dft", "energy_above_hull_meV_per_atom": 0, "band_gap_eV": 3.42, "magnetic_order": "none"}, "notes_on_the_results": {"notes": ["The valence bands are as high at the zone-boundary point k = (0.5, 0, 0), to within 0.01 eV.", "The gap with spin–orbit coupling is HSE06's, less the 0.05 eV that the coupling takes from the gap in r²SCAN on this structure."]}, "run_times": {"this_property": ["HSE06 single point with band energies (40 atoms, 8 k-points, bands at 4 k-points): 23 s on 32 vCPUs (AMD EPYC).", "r²SCAN+SOC single point with band energies (40 atoms, 18 k-points, with a search for the band edges over many further k-points): 42 s on 16 vCPUs (AMD EPYC).", "Together these used 23 vCPU-minutes.", "Of these, the runs added for a study of the band edges with spin–orbit coupling (methods run: r²SCAN+SOC) used 11 vCPU-minutes.", "A calculation may also rest on runs that weren't added for it."]}}